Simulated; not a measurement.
{"formula": "Y3Cu4Ge2", "space_group": "P-62m", "property": "relaxed structure and formation energy", "method": {"name": "r²SCAN", "program": "dft", "known_error": "On alloys and other crystals with few anions or none in our tests, it missed measured formation enthalpies by 0.05 eV per atom and volumes by 1.5% on average. Its competing phases and elements may have used any of our builds. Put on one zero, their energies agreed within 0.13 meV per atom in nine of ten, but about one magnetic run in fifty ended in another state."}, "notes": ["A learned potential took the relaxation's first steps, and DFT finished it. No distortion of lower symmetry was looked for, except any that an order of spins or orbitals brings, so the crystal may be unstable against one.", "The hull is built from a list of measured and predicted phases of these elements, in the same method. Most of those were relaxed by a learned potential and then loosely by DFT, which in a few left the potential's cell as it was.", "In our tests the cohesive energies of 22 transition metals missed by 0.4 eV per atom on average, and a compound carries its elements' errors in proportion.", "The states at the Fermi level are averaged over about 0.1 eV.", "A label such as Cu1 counts that element's sites, in the structure's order.", "The formation energy is relative to hcp Y (ferromagnetic in r²SCAN, unlike the real metal; the moments lower that metal by about 40 meV per Y atom), fcc Cu and diamond Ge.", "Our list of phases has no other structure of this formula, so none was compared."], "structure": {"cell": {"a": 6.81, "c": 4.102}, "sites": [["Y", "3f", 0.4066, 0, 0], ["Cu", "1a", 0, 0, 0], ["Cu", "3g", 0.7692, 0, 0.5], ["Ge", "2d", "1/3", "2/3", 0.5]], "relaxed_in": "r²SCAN", "before_relaxation": {"source": "a calculated one from the Alexandria database", "space_group": "P-62m", "cell": {"a": 6.885, "c": 4.09}, "sites": [["Y", "3f", 0.4082, 0, 0], ["Cu", "1a", 0, 0, 0], ["Cu", "3g", 0.7658, 0, 0.5], ["Ge", "2d", "1/3", "2/3", 0.5]]}}, "values": {"formation_energy_eV_per_atom": -0.543, "energy_above_hull_meV_per_atom": 56, "cohesive_energy_eV_per_atom": 4.51, "band_gap_eV": 0.0, "states_at_fermi_level_per_eV_per_atom": 0.47, "unenhanced_sommerfeld_coefficient_mJ_per_K2_per_mol_of_atoms": 1.1, "density_g_per_cm3": 6.72, "volume_Å3_per_atom": 18.3, "magnetic_order": "none", "dimensions_of_bonding": 3, "is_polar": false, "nearest_neighbours_Å": {"Cu–Cu": 2.58, "Cu–Ge": 2.69, "Y–Cu": 2.77}, "neighbours": {"Y": "7 Cu (1 at 2.77, 4 at 3.16 and 2 at 3.21 Å), 4 Ge at 2.91 Å and 4 Y at 3.58 Å", "Cu1": "6 Cu at 2.58 Å and 3 Y at 2.77 Å", "Cu2": "4 Cu (2 at 2.58 and 2 at 2.72 Å), 2 Ge at 2.69 Å and 6 Y (4 at 3.16 and 2 at 3.21 Å)", "Ge": "3 Cu at 2.69 Å and 6 Y at 2.91 Å"}, "shortest_distances_of_other_pairs_Å": {"Ge–Ge": 3.93}, "lowest_mixture_of_other_formulas": [{"formula": "YCu5", "space_group": "P6/mmm", "share_of_atoms": 0.417, "formation_energy_eV_per_atom": -0.194, "structure_is_from": "the Materials Project"}, {"formula": "Y4Ge3", "space_group": "I-43d", "share_of_atoms": 0.292, "formation_energy_eV_per_atom": -1.013, "structure_is_by_analogy": true}, {"formula": "YCuGe", "space_group": "P6_3/mmc", "share_of_atoms": 0.292, "formation_energy_eV_per_atom": -0.766, "structure_is_by_analogy": true}], "energy_above_that_mixture_meV_per_atom": 56}, "notes_on_the_results": {"notes": ["The relaxed crystal is itself among the listed phases, one from Alexandria.", "No lower state came from starting with parallel or opposed spins."]}, "run_times": {"relaxation_and_ground_state": ["The learned potential PET-MAD, first guess at the structure, which DFT may not use (9 atoms): 15 s on 4 vCPUs (AMD EPYC).", "r²SCAN single point, 11 runs: from 10 s (9 atoms, 225 k-points, light settings) to 35 s (18 atoms, 5×5×5 k-mesh, spin-polarised, light settings) on 4 vCPUs (AMD EPYC), summing to 3.1 min.", "r²SCAN single point, 3 runs (18 atoms, spin-polarised, light settings): from 18 s (180 k-points) to 37 s (162 k-points) on 16 vCPUs (AMD EPYC), summing to 88 s.", "r²SCAN relaxation (9 atoms, 324 k-points, 5 steps): 25 s on 4 vCPUs (AMD EPYC).", "r²SCAN single point with band energies (9 atoms, 360 k-points, bands at 134 k-points): 14 s on 16 vCPUs (AMD EPYC).", "Together these used 42 vCPU-minutes."]}}